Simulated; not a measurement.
{"formula": "AgCuBr4", "space_group": "C2/c", "property": "relaxed structure and formation energy", "method": {"name": "r²SCAN+U+rVV10 (U = 3 eV on Cu)", "program": "dft", "known_error": "On oxides, oxysalts and halides of mono- and divalent Cu in our tests, each left out of the fit of its elements' energies, it missed measured formation enthalpies by 0.02 eV per atom on average. Its competing phases and elements may have used any of our builds. Put on one zero, their energies agreed within 0.13 meV per atom in nine of ten, but about one magnetic run in fifty ended in another state."}, "notes": ["The hull is built from a list of measured and predicted phases of these elements, in the same method. Most of those were relaxed by a learned potential and then loosely by DFT, which in a few left the potential's cell as it was.", "The energies of the metals with a U, and of O₂, F₂ and Cl₂, each have a shift that is fitted to measured formation enthalpies.", "A label such as Br1 counts that element's sites, in the structure's order.", "The formation energy is relative to fcc Ag, Cu's fitted energy and solid Br₂.", "Our list of phases has no other structure of this formula, so none was compared.", "A non-collinear magnetic order, of which none was calculated, may be lower.", "Its gap is called direct or indirect in the zone of the magnetic cell, which is twice as large as the crystal's primitive cell and folds its bands.", "In our tests on five chlorides and bromides, the gap in r²SCAN with a U was up to 1.5 eV too narrow.", "r²SCAN+U+rVV10 can choose the wrong magnetic order, or give one to a crystal that really has none.", "Where Cu is beyond divalent, the gap and the moments can be false: r²SCAN with a U gave both to LaCuO₃, whose films are paramagnetic metals (Wang et al., arXiv:2504.07369, 2025)."], "caution": "Some of these results are doubtful; see the notes after them.", "structure": {"cell": {"a": 7.21, "b": 14.214, "c": 7.278, "beta": 120.02}, "sites": [["Ag", "4e", 0, 0.1811, 0.25], ["Cu", "4e", 0, 0.6838, 0.25], ["Br", "8f", 0.238, 0.1935, 0.754], ["Br", "8f", 0.2308, 0.4378, 0.7489]], "relaxed_in": "r²SCAN+U+rVV10 (U = 3 eV on Cu)", "before_relaxation": {"source": "a calculated one from the Alexandria database", "space_group": "C2/c", "cell": {"a": 7.393, "b": 13.701, "c": 8.269, "beta": 116.15}, "sites": [["Ag", "4e", 0, 0.1812, 0.25], ["Cu", "4e", 0, 0.6826, 0.25], ["Br", "8f", 0.2269, 0.1925, 0.7446], ["Br", "8f", 0.2272, 0.4419, 0.7489]]}}, "values": {"formation_energy_eV_per_atom": -0.368, "energy_above_hull_meV_per_atom": 12, "band_gap_eV": 0.19, "gap_is_direct": false, "least_direct_gap_eV": 0.32, "density_g_per_cm3": 5.05, "volume_Å3_per_atom": 26.91, "magnetic_order": "antiferromagnetic", "kind_of_order_is_decided_in_this_method": true, "net_moment_μB_per_formula_unit": 0.0, "dimensions_of_bonding": 2, "is_polar": false, "nearest_neighbours_Å": {"Cu–Br": 2.4, "Ag–Br": 2.57}, "neighbours": {"Ag": "6 Br (2 at 2.57, 2 at 2.61 and 2 at 3.18 Å) [AgBr₆ octahedron, uneven bonds, angles 84 to 98°]", "Cu": "6 Br (2 at 2.40, 2 at 2.44 and 2 at 3.13 Å)", "Br1": "2 Cu at 2.44 and 3.13 Å and 2 Ag at 2.61 and 3.18 Å", "Br2": "1 Cu at 2.40 Å and 1 Ag at 2.57 Å (Cu–Br–Ag 93°)"}, "shortest_distances_of_other_pairs_Å": {"Ag–Cu": 3.61}, "lowest_mixture_of_other_formulas": [{"formula": "CuBr2", "space_group": "C2/m", "share_of_atoms": 0.5, "formation_energy_eV_per_atom": -0.451, "structure_is_from": "the Materials Project"}, {"formula": "Ag3Br4", "space_group": "C2/m", "share_of_atoms": 0.389, "formation_energy_eV_per_atom": -0.397, "structure_is_by_analogy": true}, {"formula": "Br2", "share_of_atoms": 0.111}], "energy_above_that_mixture_meV_per_atom": 12}, "notes_on_the_results": {"notes": ["DFT reaches this structure both by itself and after a learned potential has taken the relaxation's first steps. No distortion of lower symmetry was looked for, except any that an order of spins or orbitals brings, so the crystal may be unstable against one.", "Through its 6 Br, Ag shares edges with 2 Ag and 4 Cu, and corners with 2 Cu. Through its 6 Br, Cu shares edges with 4 Ag and 2 Cu, and corners with 2 Ag.", "The strongest bonds, judged by their lengths, form layers, and the shortest contact between those is Br–Br at 3.64 Å.", "In its magnetic order, a distortion strains the crystal by up to 0.8% and shifts atoms by up to 0.03 Å, which is averaged out in the structure that is given.", "Occupations of the d shells' natural orbitals, out of 1 for each spin, with U = 3 eV on Cu: Cu, majority 1.00 × 3, 0.99 × 2 and minority 1.00 × 3, 0.99, 0.57.", "The electrons with a U may settle in several states, and this is the lowest that a search found in this cell."]}, "run_times": {"relaxation_and_ground_state": ["The learned potential PET-MAD, first guess at the structure, which DFT may not use (12 atoms): 14 s on 4 vCPUs (Intel Xeon).", "r²SCAN+U+rVV10 single point, 4 runs (12 atoms, 3×3×3 k-mesh, spin-polarised): 14 to 22 s each on 4 vCPUs (Intel Xeon), summing to 74 s.", "r²SCAN+U+rVV10 single point, 34 runs (light settings): from 7 s (12 atoms, 108 k-points) to 44 s (24 atoms, 72 k-points, spin-polarised) on 16 vCPUs, summing to 11 min.", "r²SCAN+U+rVV10 search for the lowest filling of the orbitals, 3 runs (spin-polarised, light settings): from 43 s (24 atoms, 4 k-points) to 62 s (12 atoms, 8 k-points) on 4 vCPUs (Intel Xeon), summing to 2.7 min.", "r²SCAN+U+rVV10 relaxation, 7 runs (spin-polarised): from 11 s (12 atoms, 48 k-points, 3 steps) to 3.9 min (24 atoms, 192 k-points, 5 steps) on 16 vCPUs, summing to 11 min.", "r²SCAN+U+rVV10 single point with band energies, 3 runs (24 atoms, 192 k-points, spin-polarised): from 83 s (bands at 30 k-points) to 2.3 min (bands at 130 k-points) on 16 vCPUs (Intel Xeon), summing to 5.2 min.", "Together these used 7.6 vCPU-hours."]}}